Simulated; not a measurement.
{"formula": "Zr4Ni2N", "space_group": "Fd-3m", "property": "orbital make-up of the electronic states", "method": {"name": "r²SCAN, with Löwdin's projections of the states", "program": "our DFT code", "known_error": "In our tests on 61 crystals, our DFT code and VASP agreed within 0.05 eV on a centre and 1 point on a share nine times in ten, but another choice of orbitals often changes a share by 10 to 60% of itself, and typically moves a centre by 0.1 eV, or by 0.3 for an early metal's d and 0.7 for a metal's p."}, "notes": ["Our DFT code projects the states on free atoms' orbitals, made orthogonal by Löwdin's method, and our own script averages over energy, so counts and shares are approximate.", "A shell's centre is the mean energy of the middle 80% of its filled states, over all its element's atoms, and its marks are the means around their 10% and 90% points. Its count includes its share of the bonds, so a formally empty shell has one too.", "What a shell has below the lowest energy that is counted, as in the 2s bands of N, O and F, is left out, so its count can be short.", "Energies are from the Fermi level, and states are counted down to −12 eV. A shell may have gaps between its marks, so its centre is a mean and needn't be a level. Weight in a distant band can pull a mark far out, and the centre too.", "Densities of states are of both spins, and are converged to about 5%, except beside narrow peaks and in dips. Those at the Fermi level are averaged over about 0.1 eV, so beside a steep edge they take in its tail.", "The rest of the states lies in shells that aren't named, such as most elements' outer s, or in no orbital, as between the atoms. Most metals' empty p shells aren't projected on, so their neighbours' counts and shares take in part of that weight."], "structure": {"origin_choice": 2, "cell": {"a": 12.185}, "sites": [["Zr", "16c", 0, 0, 0], ["Zr", "48f", 0.4415, 0.125, 0.125], ["Ni", "32e", 0.2163, 0.2163, 0.2163], ["N", "16d", 0.5, 0.5, 0.5]], "relaxed_in": "r²SCAN", "starting_structure": "a calculated one from the Materials Project"}, "values": {"filled_shells": {"Zr 4d": {"electrons_per_atom": 3.0, "centre_eV": -2.29, "lower_mark_eV": -4.8, "upper_mark_eV": -0.4}, "Ni 3d": {"electrons_per_atom": 8.8, "centre_eV": -2.27, "lower_mark_eV": -3.0, "upper_mark_eV": -1.3}, "N 2p": {"electrons_per_atom": 4.1, "centre_eV": -4.8, "lower_mark_eV": -5.9, "upper_mark_eV": -3.1}}, "states_at_the_fermi_level_per_eV_per_atom": 0.63, "mean_states_per_eV_per_atom_in_ranges_from_the_fermi_level": {"−1.5 to 0 eV": 0.7, "−0.3 to 0 eV": 0.55, "0 to 0.3 eV": 0.94, "0 to 1.5 eV": 0.69}, "shares_at_the_fermi_level_percent": {"Zr 4d": 63, "Ni 3d": 22, "the rest": 14}, "states_at_the_fermi_level_per_eV_per_atom_of_its_element": {"Zr 4d": 0.7, "Ni 3d": 0.49, "N 2p": 0.019}}, "ground_state": {"method": "r²SCAN", "program": "our DFT code", "energy_above_hull_meV_per_atom": 37, "magnetic_order": "none"}, "notes_on_the_results": {"notes": ["Within 1.5 eV of the Fermi level the density of states, per eV and atom and averaged over about 0.1 eV, is highest (1.48) at +0.35 eV. It stays above half of that from +0.08 to +0.58 eV. Within 1.5 eV of the Fermi level it is lowest (0.35) at +0.80 eV."]}, "run_times": {"this_property": ["Our DFT code, r²SCAN single point with density of states (28 atoms, 5×5×5 k-mesh, 10×10×10 k-mesh for the density of states): 44 s on 16 vCPUs (AMD EPYC)."]}}